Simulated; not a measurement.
{"material": "amorphous Ti₄₈La₃₂Nb₂₀ oxide", "family": "optical oxide films and glasses", "design": {"base": "Ti", "second": "Nb", "second_percent": 20, "third": "La", "third_percent": 32, "fourth": null, "fourth_percent": 0}, "nominal_atomic_percent": {"La": 10.88, "Nb": 6.8, "O": 65.99, "Ti": 16.33}, "method": "One cell of this glass, which learned potentials quenched from the melt and DFT then relaxed. One cell's values scatter about the glass's. Springs kept the hot anions from pairing. So fast a quench leaves more disorder than a real glass has, and the composition may really crystallise or unmix. VASP then calculated the cells in r²SCAN+rVV10 at one k-point, without spin. A cell counts as relaxed if no force is over 0.15 eV/Å. A learned potential proposes how the ions follow a strain or a field, and directions in which it slides are pinned. That can leave one cell's modulus a fifth too high. The moduli are Voigt's averages, an upper bound. Neighbours are counted within 1.32 times the cation's usual distance to its three nearest anions, and their means are over the cations. The mean bond length averages each kind of bond's median. The formation energy is from the elements' crystals and molecules, whose runs had their own cutoff and k-meshes, with no correction. The electrons' responses are plain r²SCAN's. The spectrum is of independent electrons on a finer mesh, with the empty bands raised by HSE06's shift. Tauc's line is fitted where α is 30,000 to 200,000 per cm, and no gap is given where it ends well below the cells' lowest transitions. The index is at 633 nm, from ε∞ in a finite field, with that spectrum's dispersion.", "check_against_measurements": {"summary": "Against measurements on dense films and bulk glasses of oxides and oxynitrides, this method's mean error, and its root-mean-square error in a change, were: density 1% low and 5% (45 cases); Young's modulus 18% low and 21% (29 cases); index 1% high and 3% (34 cases); dielectric constant κ 3% low and 37% (76 cases); Tauc gap 13% low and 23% (31 cases, and 1 with no value). Over amorphous materials of all sorts, they were 1% high and 2% for 50 bond lengths, and 1% high and 13% for 53 coordination numbers. No formation energy or thermal conductivity was compared.", "properties": {"density": {"bar": "met", "least_change_taken_as_resolved": "12%"}, "Young's modulus": {"bar": "missed, with an error in a change of 21% (23% among films), against a bar of 11% and 64% for predicting no change", "least_change_taken_as_resolved": "26%"}, "refractive index": {"bar": "missed, with an error in a change of 4.1% among films, against a bar of 3.5% and 19% for predicting no change", "least_change_taken_as_resolved": "7%"}, "dielectric constant κ": {"bar": "missed, with an error in a change of 37% (45% among films), against a bar of 15% and 90% for predicting no change", "least_change_taken_as_resolved": "57%"}, "Tauc gap": {"bar": "missed, with an error in a change of 23%, against a bar of 9% and 39% for predicting no change", "least_change_taken_as_resolved": "26%"}, "mean bond length": {"bar": "missed, with an error in a change of 2.7% among films, against a bar of 2% and 22% for predicting no change", "least_change_taken_as_resolved": "4%"}, "mean coordination number": {"bar": "missed, with an error in a change of 13% (15% among films), against a bar of 10% and 69% for predicting no change", "least_change_taken_as_resolved": "17%"}}}, "known_limit": "In the comparison with measurements, five of nine films with much La or Zr had a calculated κ of 1.6 to 1.8 times the measured one, though two of LaLuO₃ had a third too little. So a rise in κ that comes from adding either may not be real.", "atoms_in_the_cell": {"La": 11, "Nb": 7, "O": 68, "Ti": 17}, "density_g_per_cm3": 4.778, "youngs_modulus_gpa": 81.228, "mean_coordination": 6.2, "mean_bond_length_angstrom": 2.148, "formation_energy_ev_per_atom": -3.381, "static_dielectric_constant": 20.825, "refractive_index": 2.161, "tauc_gap_ev": 4.388, "bulk_modulus_gpa": 76.348, "shear_modulus_gpa": 30.706, "electronic_dielectric_constant": 4.465, "hse06_gap_between_levels_at_gamma_ev": 4.5, "failures": [], "structure_from_the_learned_potential": {"cubic_cell_side_angstrom": 11.21, "positions_angstrom": {"La": [[8.603, 1.698, 3.966], [0.703, 5.309, 9.16], [0.028, 1.32, 9.334], [5.989, 6.653, 3.755], [8.294, 4.427, 1.062], [5.834, 8.225, 0.041], [5.438, 1.898, 0.941], [1.261, 0.048, 6.002], [5.495, 10.483, 4.119], [2.896, 5.566, 2.04], [3.204, 2.645, 7.766]], "Nb": [[9.676, 9.186, 9.115], [3.064, 8.54, 5.623], [8.411, 6.337, 9.524], [9.331, 3.036, 7.166], [3.182, 8.422, 8.879], [5.412, 3.286, 4.091], [0.705, 7.867, 0.47]], "O": [[8.058, 1.345, 6.459], [4.35, 7.024, 9.699], [7.191, 0.218, 2.542], [8.001, 6.32, 2.46], [4.778, 6.988, 1.729], [1.236, 7.408, 2.4], [3.838, 9.602, 10.258], [0.616, 1.388, 0.38], [1.82, 0.902, 8.08], [5.361, 8.561, 8.056], [5.744, 6.144, 6.3], [8.173, 10.471, 8.159], [3.997, 2.193, 3.237], [1.773, 3.231, 9.893], [3.273, 1.04, 0.224], [10.892, 9.109, 10.506], [1.692, 4.277, 4.32], [2.108, 4.544, 7.095], [1.368, 6.127, 0.186], [9.458, 3.465, 5.415], [9.519, 5.009, 10.268], [10.467, 1.352, 6.719], [1.652, 7.874, 9.664], [7.581, 1.21, 0.223], [7.948, 9.152, 1.107], [4.596, 4.612, 8.571], [1.797, 9.409, 0.938], [6.196, 10.836, 9.534], [0.752, 1.35, 3.663], [8.262, 6.853, 5.517], [10.951, 6.264, 4.96], [5.374, 0.175, 6.837], [7.096, 9.628, 6.009], [7.963, 8.29, 9.514], [9.118, 5.348, 7.426], [3.244, 10.281, 4.883], [3.398, 7.103, 7.274], [2.387, 6.846, 4.762], [6.852, 5.76, 8.504], [10.114, 7.226, 8.889], [7.37, 8.674, 3.6], [1.09, 8.959, 5.095], [0.584, 6.519, 7.15], [4.648, 10.256, 1.636], [9.803, 2.983, 2.196], [1.494, 3.156, 1.959], [9.118, 10.763, 10.447], [9.844, 0.348, 2.12], [6.318, 1.503, 4.689], [6.629, 3.147, 2.552], [8.786, 1.913, 8.911], [2.486, 1.962, 5.556], [5.63, 2.14, 8.52], [10.678, 10.456, 8.036], [4.452, 4.83, 3.682], [9.936, 8.376, 3.631], [6.584, 3.633, 10.697], [10.171, 7.377, 1.067], [9.397, 10.6, 5.039], [3.762, 3.646, 0.674], [9.563, 8.579, 6.795], [4.755, 8.305, 4.894], [7.33, 3.578, 7.313], [7.4, 6.358, 11.08], [10.854, 3.451, 8.155], [2.657, 9.472, 7.337], [6.958, 4.485, 4.755], [4.975, 3.082, 6.01]], "Ti": [[2.291, 2.651, 0.32], [1.504, 5.492, 5.722], [8.423, 8.825, 5.114], [6.209, 1.819, 6.628], [7.8, 0.587, 9.69], [8.378, 10.997, 1.242], [3.245, 10.429, 0.574], [6.221, 3.807, 8.974], [4.945, 6.344, 7.996], [0.423, 7.701, 3.994], [8.782, 7.895, 2.21], [2.178, 2.557, 3.91], [9.295, 11.116, 6.759], [11.17, 1.82, 2.007], [10.056, 6.806, 6.669], [7.389, 5.352, 6.309], [6.263, 10.047, 7.813]]}}, "structure_relaxed_by_dft": {"cubic_cell_side_angstrom": 11.235, "positions_angstrom": {"La": [[8.633, 1.694, 3.96], [0.722, 5.314, 9.17], [0.026, 1.312, 9.341], [6.012, 6.667, 3.794], [8.284, 4.46, 1.056], [5.833, 8.199, 0.077], [5.456, 1.892, 0.984], [1.259, 0.049, 6.015], [5.502, 10.521, 4.149], [2.908, 5.55, 2.037], [3.217, 2.647, 7.789]], "Nb": [[9.709, 9.215, 9.154], [3.061, 8.556, 5.63], [8.448, 6.35, 9.508], [9.358, 3.028, 7.172], [3.194, 8.454, 8.901], [5.424, 3.306, 4.116], [0.717, 7.885, 0.487]], "O": [[8.089, 1.344, 6.46], [4.356, 7.051, 9.718], [7.186, 0.24, 2.544], [7.989, 6.354, 2.441], [4.79, 6.992, 1.746], [1.246, 7.401, 2.424], [3.86, 9.622, 10.295], [0.611, 1.385, 0.37], [1.822, 0.905, 8.085], [5.36, 8.579, 8.058], [5.746, 6.184, 6.324], [8.205, 10.485, 8.18], [4.012, 2.197, 3.274], [1.78, 3.223, 9.905], [3.298, 1.027, 0.225], [10.91, 9.113, 10.559], [1.711, 4.293, 4.295], [2.091, 4.545, 7.108], [1.351, 6.137, 0.18], [9.511, 3.469, 5.431], [9.544, 5.044, 10.295], [10.49, 1.335, 6.743], [1.667, 7.911, 9.7], [7.59, 1.2, 0.216], [7.964, 9.183, 1.107], [4.599, 4.629, 8.6], [1.818, 9.417, 0.962], [6.215, 10.858, 9.527], [0.735, 1.367, 3.665], [8.257, 6.886, 5.543], [10.967, 6.263, 4.972], [5.414, 0.178, 6.848], [7.137, 9.653, 6.034], [7.993, 8.307, 9.497], [9.132, 5.39, 7.46], [3.244, 10.31, 4.895], [3.393, 7.122, 7.296], [2.384, 6.848, 4.801], [6.861, 5.759, 8.502], [10.15, 7.255, 8.885], [7.38, 8.707, 3.604], [1.1, 8.978, 5.086], [0.597, 6.542, 7.159], [4.675, 10.285, 1.644], [9.821, 3.0, 2.16], [1.507, 3.15, 1.944], [9.146, 10.783, 10.475], [9.847, 0.368, 2.127], [6.353, 1.526, 4.706], [6.642, 3.177, 2.57], [8.813, 1.88, 8.916], [2.477, 1.979, 5.568], [5.649, 2.158, 8.535], [10.709, 10.463, 8.06], [4.467, 4.851, 3.701], [9.943, 8.384, 3.66], [6.596, 3.63, 10.726], [10.199, 7.421, 1.106], [9.411, 10.638, 5.034], [3.77, 3.635, 0.669], [9.623, 8.617, 6.762], [4.754, 8.324, 4.908], [7.354, 3.577, 7.334], [7.411, 6.38, 11.059], [10.857, 3.456, 8.197], [2.674, 9.489, 7.344], [6.957, 4.5, 4.811], [4.982, 3.075, 6.03]], "Ti": [[2.303, 2.636, 0.307], [1.489, 5.491, 5.726], [8.448, 8.835, 5.115], [6.241, 1.825, 6.647], [7.82, 0.576, 9.709], [8.383, 11.031, 1.249], [3.27, 10.444, 0.588], [6.226, 3.828, 9.003], [4.939, 6.365, 8.013], [0.409, 7.709, 4.004], [8.789, 7.928, 2.218], [2.172, 2.561, 3.919], [9.309, 11.121, 6.764], [11.196, 1.84, 1.997], [10.09, 6.839, 6.686], [7.388, 5.387, 6.359], [6.286, 10.058, 7.823]]}}, "run_times": ["melt and quench on the learned potential PET-MAD-S 1.6 (with VASP's single points, to correct its pressure), 6 runs (100 to 103 atoms): 5,278 to 10,939 s each on 4 vCPUs (AMD EPYC, Intel Xeon).", "r²SCAN+rVV10 relaxation in VASP, 6 runs (100 to 103 atoms): 1,056 to 2,836 s each on 16 vCPUs (AMD EPYC, Intel Xeon).", "r²SCAN response to a field in VASP, 4 runs (100 to 103 atoms): 2,332 to 4,743 s each on 16 vCPUs (AMD EPYC, Intel Xeon).", "r²SCAN+rVV10 force constants in VASP, 4 runs (100 to 103 atoms): 990 to 1,587 s each on 16 vCPUs (AMD EPYC).", "r²SCAN+rVV10 elastic constants in VASP, 5 runs (100 to 103 atoms): 1,366 to 3,740 s each on 16 vCPUs (AMD EPYC, Intel Xeon).", "HSE06 levels in VASP, 4 runs (100 to 103 atoms): 352 to 625 s each on 16 vCPUs (AMD EPYC, Intel Xeon).", "r²SCAN optical spectrum in VASP, 4 runs (100 to 103 atoms): 1,161 to 1,531 s each on 16 vCPUs (AMD EPYC).", "r²SCAN response to a field in VASP (again, by damped steps, as the Born charges had missed their sum rule) (103 atoms): 7,675 s on 16 vCPUs (AMD EPYC).", "r²SCAN+rVV10 elastic constants in VASP, with no result: 2,805 s on 16 vCPUs (AMD EPYC)."]}